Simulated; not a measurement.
{"formula": "Ta2Nb3Au", "space_group": "P4/mmm", "property": "electric field gradients and quadrupole couplings", "method": {"name": "r²SCAN", "program": "dft", "known_error": "These runs use's own PAW data, which differ from the ground state's."}, "notes": ["The gradients are for atoms at rest. Vzz is the tensor's principal value of largest size. A coupling is the size of eQVzz/h, for the isotope's tabulated quadrupole moment Q (Stone, IAEA, INDC(NDS)-0833, 2021). A site's number counts its element's sites in the structure's order.", "Spin–orbit coupling is left out, which can move the gradients at and beside Ta and Au. In our tests it moved some heavy elements' by next to nothing, and Bi's in Bi₂Se₃ by over half."], "caution": "Some of these results are doubtful; see the notes after them.", "structure": {"cell": {"a": 3.355, "c": 9.552}, "sites": [["Ta", "2g", 0, 0, 0.1702], ["Nb", "1c", 0.5, 0.5, 0], ["Nb", "2h", 0.5, 0.5, 0.3299], ["Au", "1b", 0, 0, 0.5]], "relaxed_in": "r²SCAN", "starting_structure": "a calculated one from the Alexandria database"}, "values": {"sites": {"Ta": {"Vzz_1e21_V_per_m2": 9.42, "asymmetry": 0.0, "isotope": "181Ta", "quadrupole_coupling_size_MHz": 722, "highest_NQR_line_MHz": 155}, "Nb1": {"Vzz_1e21_V_per_m2": -2.38, "asymmetry": 0.0, "isotope": "93Nb", "quadrupole_coupling_size_MHz": 18.4, "highest_NQR_line_MHz": 3.07}, "Nb2": {"Vzz_1e21_V_per_m2": 4.46, "asymmetry": 0.0, "isotope": "93Nb", "quadrupole_coupling_size_MHz": 34.5, "highest_NQR_line_MHz": 5.75}, "Au": {"Vzz_1e21_V_per_m2": -13.6, "asymmetry": 0.0, "Vzz_axis": "along c (towards a neighbouring Ta)", "isotope": "197Au", "quadrupole_coupling_size_MHz": 180, "highest_NQR_line_MHz": 90.2}}}, "ground_state": {"method": "r²SCAN", "program": "dft", "energy_above_hull_meV_per_atom": 66, "magnetic_order": "none"}, "notes_on_the_results": {"notes": ["By Löwdin's projections in the DFT code, Au's d orbitals hold 9.48 electrons, and dxy + dx²−y² − (dxz + dyz)/2 − dz² is +0.05, with z along the axis of Vzz. These counts move charge from anions to cations, so they compare only between sites with like neighbours, and to about 0.03 electron. A positive imbalance makes Vzz more positive, but uneven p orbitals, which aren't counted, often outweigh it.", "The gradient at Au is less sure than the known error says. Those of linear gold(I) were 11 to 38% too small, and those of square-planar gold(III) up to 1.9 mm/s off, most of all where the measured one is near zero.", "At Ta, Nb1 and Nb2, a coarser mesh of k-points may change the gradient by up to a quarter, or by 0.04 × 10²¹ V/m² where it is small."]}, "run_times": {"this_property": ["r²SCAN single point with electric field gradients (6 atoms, 3,468 k-points): 69 s on 4 vCPUs (Intel Xeon).", "r²SCAN single point with electric field gradients on a coarser k-mesh as a check (6 atoms, 1,800 k-points): 58 s on 4 vCPUs (Intel Xeon).", "r²SCAN single point (6 atoms, 864 k-points): 15 s on 4 vCPUs (AMD EPYC).", "Together these used 9.5 vCPU-minutes."]}}